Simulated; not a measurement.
{"formula": "ScHfZr4Si4", "space_group": "P4/m", "property": "electric field gradients and quadrupole couplings", "method": {"name": "r²SCAN", "program": "dft", "known_error": "In our tests on 74 crystals, none a known magnet or with a U, 83 quadrupole couplings lay typically 10% from the measured ones, but small ones can be far off, and in four salts with nearly degenerate d orbitals Fe's Mössbauer splittings were mostly 1.6 to 3 times too large."}, "notes": ["The gradients are for atoms at rest. Vzz is the tensor's principal value of largest size. A coupling is the size of eQVzz/h, for the isotope's tabulated quadrupole moment Q (Stone, IAEA, INDC(NDS)-0833, 2021).", "Spin–orbit coupling is left out, which can move the gradients at and beside Hf. In our tests it moved some heavy elements' by next to nothing, and Bi's in Bi₂Se₃ by over half.", "The gradients are those of the magnetic state, whose order, uneven filling of the orbitals or slight distortion can give a site a gradient or an asymmetry that the structure's symmetry forbids. Where it makes a site's atoms differ, the largest is given. An NQR line leaves out the hyperfine field of that order, which would split it."], "caution": "Some of these results are doubtful; see the notes after them.", "values": {"sites": {"Sc": {"Vzz_1e21_V_per_m2": 1.19, "asymmetry": 0.0, "Vzz_axis": "along c", "isotope": "45Sc", "quadrupole_coupling_size_MHz": 6.35, "highest_NQR_line_MHz": 1.36}, "Hf": {"Vzz_1e21_V_per_m2": 4.84, "asymmetry": 0.0, "isotope": "177Hf", "quadrupole_coupling_size_MHz": 395, "highest_NQR_line_MHz": 84.6}, "Zr": {"Vzz_1e21_V_per_m2": 2.77, "asymmetry": 0.17, "isotope": "91Zr", "quadrupole_coupling_size_MHz": 11.8, "highest_NQR_line_MHz": 3.52}, "Si": {"Vzz_1e21_V_per_m2": 2.09, "asymmetry": 0.0}}}, "structure": {"cell": {"a": 7.068, "c": 3.733}, "sites": [["Sc", "1a", 0, 0, 0], ["Hf", "1c", 0.5, 0.5, 0], ["Zr", "4k", 0.1748, 0.3309, 0.5], ["Si", "4j", 0.1238, 0.6228, 0]], "relaxed_in": "r²SCAN", "starting_structure": "a calculated one, made by putting other elements into a structure from the Materials Project or the Crystallography Open Database and relaxing it with the learned potential PET-OMat"}, "ground_state": {"method": "r²SCAN", "program": "dft", "energy_above_hull_meV_per_atom": 9, "magnetic_order": "ferromagnetic"}, "notes_on_the_results": {"notes": ["At Hf, Zr and Si, a coarser mesh of k-points may change the gradient by up to a quarter, or by 0.04 × 10²¹ V/m² where it is small.", "The remaining notes are on the crystal's structure and ground state.", "DFT often gives a metal weak moments that the real one lacks, so this one's may not be real."]}, "run_times": {"this_property": ["r²SCAN single point with electric field gradients, 2 runs (10 atoms, spin-polarised): 38 s (1,000 k-points) and 78 s (2,106 k-points) on 16 vCPUs (AMD EPYC)."]}}